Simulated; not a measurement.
{"formula": "Sc3PtN", "space_group": "Pm-3m", "property": "optical response and colour of a metal", "method": {"name": "r²SCAN", "program": "dft", "known_error": "In our tests on 21 metals, its reflectance near 633 nm missed the measured one by 4 percentage points in the median, but by 19 to 28 in copper, TiN and AuAl₂, and in an earlier test by 38 in VN."}, "notes": ["The spectrum is that of independent particles, without local fields or spin–orbit coupling. The free electrons' damping isn't calculated, but taken as 0.1 eV. The transitions between bands are smeared by 0.1 eV, and their lifetimes, which would smooth peaks and dips, are left out.", "A reflectance is a flat surface's at normal incidence, and the colour is that of its mirror reflection in daylight. They and ε are means over polarisations. The film is free-standing and has that mean ε, and the sunlight is AM1.5G. The sphere is far smaller than the wavelength, and a value for a range is a mean over photon energy. The dip is the lowest clear local minimum from 390 to 750 nm, and its place is only rough.", "These are the figures of the magnetic order that is given, and can change much with that order. The plasma energy and colour can be far off if the moments are false.", "The lowest plasmon is taken as the first energy at which ε₁ rises through zero with an ε₂ under 2, or under 5 if that zero is sharp. The strongest peak of energy loss can lie far higher. Over 8 eV ε₁ often grazes zero, so the plasmon can be many eV wide, and another zero could have counted. Its energy hasn't been tested against measurement."], "caution": "The crystal's structure or ground state is in some doubt; see the notes after the results.", "values": {"unscreened_plasma_energy_of_free_electrons_eV": 3.55, "lowest_plasmon_eV": 12.33, "interband_onset_eV": null, "reflectance_percent": {"450 nm": 38, "550 nm": 39, "633 nm": 33, "650 nm": 30}, "permittivity_at_633_nm": {"ε1": 7.0, "ε2": 8.1}, "dip_in_reflectance": {"wavelength_nm": 670, "reflectance_percent": 29}, "interband_ε2": {"0.5 eV": 37, "0.75 eV": 40, "1 eV": 21, "1.25 eV": 9.3, "1.5 eV": 8.8, "2 eV": 9.0, "3 eV": 12, "5 eV": 7.3}, "colour_CIELAB": {"L*": 67, "a*": -1, "b*": 0, "C*": 1}, "sunlight_absorbed_by_an_opaque_piece_percent": 54, "daylight_through_a_10_nm_film_percent": 39, "absorption_of_a_small_sphere_in_water_um2_per_um3": {"400 to 700 nm": 14, "700 to 1350 nm": 12}, "mean_interband_ε2_from_800_to_2500_nm": 22}, "structure": {"cell": {"a": 4.346}, "sites": [["Sc", "3c", 0, 0.5, 0.5], ["Pt", "1a", 0, 0, 0], ["N", "1b", 0.5, 0.5, 0.5]], "relaxed_in": "r²SCAN", "starting_structure": "a calculated one from the Alexandria database"}, "ground_state": {"method": "r²SCAN", "program": "dft", "energy_above_hull_meV_per_atom": 93, "magnetic_order": "ferromagnetic"}, "notes_on_the_results": {"notes": ["The mean ε₁ first rises through zero at 1.48 eV, but with an ε₂ of 9.2 that is too damped to count as a plasmon. The lowest zero that is sharp, or has little loss, is the plasmon at 12.33 eV.", "Up to 8 eV, the mean ε₂ of the transitions between bands has local peaks of 12 at 3.0 eV, 12 at 4.2 eV and 6.1 at 7.6 eV. It is already over 1 at 0.3 eV, the lowest energy that is looked at, so no onset is given. A clear window, in which it stays under 1 just above the plasmon, is looked for only where the plasmon lies under 5 eV.", "Between 0.5 and 5 eV, a small sphere of it in water absorbs with its most prominent peak at 3.63 eV, where its cross-section for each volume is 41 μm² per μm³ and ε is 0.32 + 7.5i. By 5 eV that cross-section has risen further, to 56. The sphere's plasmon needs ε₁ near −3.5 and a small ε₂.", "The remaining notes are on the crystal's structure and ground state.", "DFT often gives a metal weak moments that the real one lacks, so this one's may not be real."]}, "run_times": {"this_property": ["r²SCAN single point with independent-particle optics (5 atoms, 1,024 k-points, 76 bands, k·p interpolation between the k-points, spin-polarised): 70 s on 4 vCPUs (Intel Xeon)."]}}